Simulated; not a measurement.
{"formula": "YFeBC", "space_group": "P4/nmm", "property": "magnetic ground state among collinear orders", "method": {"name": "r²SCAN", "program": "dft", "known_error": "On metals of V to Ni other than oxides and halides in our tests, it told rightly whether a magnet has a net moment or is an antiferromagnet in 82 of 96, made strong magnets' net moments 14% too large on average, and gave moments to 13 of 22 that have no magnetic order. Its competing phases and elements may have used any of our builds. Put on one zero, their energies agreed within 0.13 meV per atom in nine of ten, but about one magnetic run in fifty ended in another state."}, "notes": ["The moments are spins alone, and a site's is that within a sphere whose radius is about 0.4 of its atom's shortest bond.", "Moments that are too large can reverse the polarisation's sign, as they do in iron.", "r²SCAN puts the magnetic metals Cr, Fe and Co too low in energy beside many of their compounds, so one that has been made can seem unstable, most of all where that element is among its competing phases.", "In our tests r²SCAN made most magnetic metals' net moments too large, a few by over half. A weak moment can be several times too large, and even a large one may not be real."], "caution": "Some of these results are doubtful; see the notes after them.", "structure": {"origin_choice": 2, "cell": {"a": 3.532, "c": 8.037}, "sites": [["Y", "2c", 0.25, 0.25, 0.34], ["Fe", "2a", 0.75, 0.25, 0], ["B", "2c", 0.25, 0.25, 0.827], ["C", "2c", 0.25, 0.25, 0.6446]], "relaxed_in": "r²SCAN", "starting_structure": "a calculated one from the Alexandria database"}, "values": {"magnetic_order": "ferromagnetic", "kind_of_order_is_decided_in_this_method": false, "net_moment_μB_per_formula_unit": 2.17, "magnetisation_T": 0.5, "site_moments_μB": {"Y": -0.04, "Fe": 2.36, "B": -0.05, "C": 0.04}, "spin_polarisation_at_fermi_level_percent": -39, "list_of_orders": [{"order": "parallel spins", "energy_meV_per_magnetic_atom": 0}, {"order": "spins opposed in none of the Fe–Fe pairs at 2.50 Å and all at 8.04 Å", "energy_meV_per_magnetic_atom": 12.3}, {"order": "spins opposed in 1/4 of the Fe–Fe pairs at 2.50 Å and none at 8.04 Å", "energy_meV_per_magnetic_atom": 17.1}, {"order": "spins opposed in 1/4 of the Fe–Fe pairs at 2.50 Å and all at 8.04 Å", "energy_meV_per_magnetic_atom": 19.2}, {"order": "spins opposed in all of the Fe–Fe pairs at 2.50 Å and none at 8.04 Å", "energy_meV_per_magnetic_atom": 308}]}, "ground_state": {"method": "r²SCAN", "program": "dft", "energy_above_hull_meV_per_atom": 61}, "notes_on_the_results": {"notes": ["By their coarse meshes of k-points, the list's energies can be several meV off.", "The polarisation is averaged over about 0.1 eV, and is negative since it favours the minority spin.", "The magnetic order is undecided, since the lowest states are too close to rank with confidence. One of them has opposed spins and no net moment, and the values are for another.", "This is the lowest state found from 17 collinear starts. The list's distances and energies, per Fe, are from rougher runs with fewer k-points, on the structure relaxed from parallel spins. With the two compared states relaxed and with the full k-points, the best other state lies 1.7 meV per Fe higher. The list leaves out further states, from +93 up."]}}